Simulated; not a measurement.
{"formula": "NiTa2O6", "space_group": "P4_2/mnm", "property": "permittivity and refractive index", "units": {}, "notes": ["The starting structure is a measured one from the Crystallography Open Database, with 18 atoms in the primitive cell.", "The ground states with a U are in r²SCAN+U (U = 2.4 eV on Ni) and PBE+U (U = 6.2 eV on Ni).", "Each ground state has the lowest of a few collinear magnetic orders, which needn't be the real crystal's.", "A method without structure_from relaxed the crystal itself. Its time sums all of its runs on this crystal, with any search of magnetic orders. A method with structure_from starts from that ground state, whose runs its time leaves out, and so does one with relaxed_again_from, which then relaxes the crystal by its own method. Runs on elements and free atoms, which many crystals share, are mostly left out too. Machines differ, so like runs' times can differ severalfold. K-points are counted before symmetry."], "caution": "Some of these results are doubtful; see the notes after them.", "calculated": {"the local density approximation": [{"method": "LDA", "program": "dft", "structure_from": "LDA", "calculation": "the dielectric response", "magnetic_order_of_its_ground_state": "antiferromagnetic", "qualified_as": {"refractive index": "of the electrons alone, at long wavelengths", "birefringence": "of the electrons alone, at long wavelengths; in size"}, "caution": "Some of these results are doubtful; see the notes after them.", "values": {"static permittivity": 30.3, "electronic permittivity": 8.0, "refractive index": 2.83, "birefringence": 0.077}, "details": {"static permittivity": "a mean over directions, with 27.9 along a and 35.1 along c of the calculated P4_2/mnm cell", "electronic permittivity": "a mean over directions, with 8.14 along a and 7.71 along c of the calculated P4_2/mnm cell", "refractive index": "a mean over directions, with 2.85 along a and 2.78 along c of the calculated P4_2/mnm cell"}, "vCPU_hours": 30, "longest_run": "LDA DFPT Γ-point phonons, permittivity and Born charges with their ground state (36 atoms, 72 k-points, 288-point k-mesh for the field's response in a reduced basis, spin-polarised): 55 min on 32 vCPUs (AMD EPYC)", "notes_on_the_results": {"notes": ["In LDA, whose gaps are usually too narrow, the least direct gap is only 1.02 eV, so the index and the figures that follow from it may be too large."]}}], "GGAs": [{"method": "BLYP", "program": "dft", "structure_from": "BLYP", "calculation": "the dielectric response", "magnetic_order_of_its_ground_state": "antiferromagnetic", "qualified_as": {"refractive index": "of the electrons alone, at long wavelengths", "birefringence": "of the electrons alone, at long wavelengths; in size"}, "values": {"static permittivity": 36.1, "electronic permittivity": 6.48, "refractive index": 2.55, "birefringence": 0.0809}, "details": {"static permittivity": "a mean over directions, with 33 along a and 42.3 along c of the calculated P4_2/mnm cell", "electronic permittivity": "a mean over directions, with 6.35 along a and 6.76 along c of the calculated P4_2/mnm cell", "refractive index": "a mean over directions, with 2.52 along a and 2.6 along c of the calculated P4_2/mnm cell"}, "vCPU_hours": 13, "longest_run": "BLYP DFPT Γ-point phonons, permittivity and Born charges with their ground state (36 atoms, 32 k-points, 160-point k-mesh for the field's response in a reduced basis, spin-polarised): 49 min on 16 vCPUs (AMD EPYC)"}, {"method": "PBE", "program": "dft", "structure_from": "PBE", "calculation": "the dielectric response", "magnetic_order_of_its_ground_state": "antiferromagnetic", "qualified_as": {"refractive index": "of the electrons alone, at long wavelengths", "birefringence": "of the electrons alone, at long wavelengths; in size"}, "caution": "Some of these results are doubtful; see the notes after them.", "values": {"static permittivity": 34.0, "electronic permittivity": 6.59, "refractive index": 2.57, "birefringence": 0.0696}, "details": {"static permittivity": "a mean over directions, with 31.1 along a and 39.9 along c of the calculated P4_2/mnm cell", "electronic permittivity": "a mean over directions, with 6.47 along a and 6.83 along c of the calculated P4_2/mnm cell", "refractive index": "a mean over directions, with 2.54 along a and 2.61 along c of the calculated P4_2/mnm cell"}, "vCPU_hours": 21, "longest_run": "PBE DFPT Γ-point phonons, permittivity and Born charges with their ground state (36 atoms, 60 k-points, 240-point k-mesh for the field's response in a reduced basis, spin-polarised): 79 min on 16 vCPUs (AMD EPYC)", "notes_on_the_results": {"notes": ["In PBE, whose gaps are usually too narrow, the least direct gap is only 1.49 eV, so the index and the figures that follow from it may be too large."]}}, {"method": "PBEsol", "program": "dft", "structure_from": "PBEsol", "calculation": "the dielectric response", "magnetic_order_of_its_ground_state": "antiferromagnetic", "qualified_as": {"refractive index": "of the electrons alone, at long wavelengths", "birefringence": "of the electrons alone, at long wavelengths; in size"}, "caution": "Some of these results are doubtful; see the notes after them.", "values": {"static permittivity": 31.4, "electronic permittivity": 7.08, "refractive index": 2.66, "birefringence": 0.03}, "details": {"static permittivity": "a mean over directions, with 28.6 along a and 36.9 along c of the calculated P4_2/mnm cell", "electronic permittivity": "a mean over directions, with 7.03 along a and 7.19 along c of the calculated P4_2/mnm cell", "refractive index": "a mean over directions, with 2.65 along a and 2.68 along c of the calculated P4_2/mnm cell"}, "vCPU_hours": 27, "longest_run": "PBEsol DFPT Γ-point phonons, permittivity and Born charges with their ground state (36 atoms, 60 k-points, 240-point k-mesh for the field's response in a reduced basis, spin-polarised): 1.7 h on 16 vCPUs (AMD EPYC)", "notes_on_the_results": {"notes": ["In PBEsol, whose gaps are usually too narrow, the least direct gap is only 1.29 eV, so the index and the figures that follow from it may be too large."]}}, {"method": "revPBE", "program": "dft", "structure_from": "revPBE", "calculation": "the dielectric response", "magnetic_order_of_its_ground_state": "antiferromagnetic", "qualified_as": {"refractive index": "of the electrons alone, at long wavelengths", "birefringence": "of the electrons alone, at long wavelengths; in size"}, "caution": "Some of these results are doubtful; see the notes after them.", "values": {"static permittivity": 36.6, "electronic permittivity": 6.43, "refractive index": 2.54, "birefringence": 0.0794}, "details": {"static permittivity": "a mean over directions, with 33.8 along a and 42.2 along c of the calculated P4_2/mnm cell", "electronic permittivity": "a mean over directions, with 6.3 along a and 6.7 along c of the calculated P4_2/mnm cell", "refractive index": "a mean over directions, with 2.51 along a and 2.59 along c of the calculated P4_2/mnm cell"}, "vCPU_hours": 18, "longest_run": "revPBE DFPT Γ-point phonons, permittivity and Born charges with their ground state (36 atoms, 32 k-points, 160-point k-mesh for the field's response in a reduced basis, spin-polarised): 66 min on 16 vCPUs (AMD EPYC)", "notes_on_the_results": {"notes": ["The lowest frequency is too near zero to tell whether the crystal would distort, since for such a vibration a real one under 20 cm⁻¹ can't be told from an imaginary one."]}}, {"method": "RPBE", "program": "dft", "structure_from": "RPBE", "calculation": "the dielectric response", "magnetic_order_of_its_ground_state": "antiferromagnetic", "qualified_as": {"refractive index": "of the electrons alone, at long wavelengths", "birefringence": "of the electrons alone, at long wavelengths; in size"}, "caution": "Some of these results are doubtful; see the notes after them.", "values": {"static permittivity": 37.8, "electronic permittivity": 6.38, "refractive index": 2.53, "birefringence": 0.0825}, "details": {"static permittivity": "a mean over directions, with 35.1 along a and 43.2 along c of the calculated P4_2/mnm cell", "electronic permittivity": "a mean over directions, with 6.24 along a and 6.66 along c of the calculated P4_2/mnm cell", "refractive index": "a mean over directions, with 2.5 along a and 2.58 along c of the calculated P4_2/mnm cell"}, "vCPU_hours": 15, "longest_run": "RPBE DFPT Γ-point phonons, permittivity and Born charges with their ground state (36 atoms, 32 k-points, 160-point k-mesh for the field's response in a reduced basis, spin-polarised): 58 min on 16 vCPUs (AMD EPYC)", "notes_on_the_results": {"notes": ["The lowest frequency is too near zero to tell whether the crystal would distort, since for such a vibration a real one under 20 cm⁻¹ can't be told from an imaginary one."]}}], "GGAs with dispersion forces": [{"method": "PBE+D3", "program": "dft", "structure_from": "PBE+D3", "calculation": "the dielectric response", "magnetic_order_of_its_ground_state": "antiferromagnetic", "qualified_as": {"refractive index": "of the electrons alone, at long wavelengths", "birefringence": "of the electrons alone, at long wavelengths; in size"}, "caution": "Some of these results are doubtful; see the notes after them.", "values": {"static permittivity": 32.4, "electronic permittivity": 6.64, "refractive index": 2.58, "birefringence": 0.0624}, "details": {"static permittivity": "a mean over directions, with 29.4 along a and 38.3 along c of the calculated P4_2/mnm cell", "electronic permittivity": "a mean over directions, with 6.54 along a and 6.86 along c of the calculated P4_2/mnm cell", "refractive index": "a mean over directions, with 2.56 along a and 2.62 along c of the calculated P4_2/mnm cell"}, "vCPU_hours": 41, "longest_run": "PBE+D3 DFPT Γ-point phonons, permittivity and Born charges with their ground state (36 atoms, 60 k-points, 240-point k-mesh for the field's response in a reduced basis, spin-polarised): 2.6 h on 16 vCPUs (Intel Xeon)", "notes_on_the_results": {"notes": ["In PBE+D3, whose gaps are usually too narrow, the least direct gap is only 1.50 eV, so the index and the figures that follow from it may be too large."]}}, {"method": "revPBE+D3", "program": "dft", "structure_from": "revPBE+D3", "calculation": "the dielectric response", "magnetic_order_of_its_ground_state": "antiferromagnetic", "qualified_as": {"refractive index": "of the electrons alone, at long wavelengths", "birefringence": "of the electrons alone, at long wavelengths; in size"}, "caution": "Some of these results are doubtful; see the notes after them.", "values": {"static permittivity": 32.7, "electronic permittivity": 6.52, "refractive index": 2.55, "birefringence": 0.0674}, "details": {"static permittivity": "a mean over directions, with 29.8 along a and 38.6 along c of the calculated P4_2/mnm cell", "electronic permittivity": "a mean over directions, with 6.41 along a and 6.75 along c of the calculated P4_2/mnm cell", "refractive index": "a mean over directions, with 2.53 along a and 2.6 along c of the calculated P4_2/mnm cell"}, "vCPU_hours": 14, "longest_run": "revPBE+D3 DFPT Γ-point phonons, permittivity and Born charges with their ground state (36 atoms, 32 k-points, 160-point k-mesh for the field's response in a reduced basis, spin-polarised): 51 min on 16 vCPUs (AMD EPYC)", "notes_on_the_results": {"notes": ["D3's coefficients change steeply with this crystal's size, which may have given it a false cell, energy, modulus or magnetic order."]}}], "meta-GGAs": [{"method": "r²SCAN+D3, with HSE06's ε∞", "program": "dft", "structure_from": "r²SCAN+D3", "calculation": "the dielectric response", "magnetic_order_of_its_ground_state": "antiferromagnetic", "caution": "Some of these results are doubtful; see the notes after them.", "values": {"static permittivity": 28.8}, "details": {"static permittivity": "a mean over directions, with 26.6 along a and 33.3 along c of the calculated P4_2/mnm cell"}, "vCPU_hours": 67, "longest_run": "HSE06 DFPT permittivity and Born charges with their ground state (36 atoms, 12 k-points, spin-polarised): 35 min on 32 vCPUs (AMD EPYC)", "time_is_shared_with": ["HSE06"]}, {"method": "r²SCAN+D4, with HSE06's ε∞", "program": "dft", "structure_from": "r²SCAN+D4", "calculation": "the dielectric response", "magnetic_order_of_its_ground_state": "antiferromagnetic", "caution": "Some of these results are doubtful; see the notes after them.", "values": {"static permittivity": 29.0}, "details": {"static permittivity": "a mean over directions, with 26.7 along a and 33.6 along c of the calculated P4_2/mnm cell"}, "vCPU_hours": 70, "longest_run": "r²SCAN+D4 finite-difference Γ-point phonons with their ground state (36 atoms, 32 k-points, spin-polarised): 62 min on 16 vCPUs (Intel Xeon)", "time_is_shared_with": ["HSE06"]}, {"method": "r²SCAN+rVV10, with HSE06's ε∞", "program": "dft", "structure_from": "r²SCAN+rVV10", "calculation": "the dielectric response", "magnetic_order_of_its_ground_state": "antiferromagnetic", "values": {"static permittivity": 28.5}, "details": {"static permittivity": "a mean over directions, with 26.2 along a and 32.9 along c of the calculated P4_2/mnm cell"}, "vCPU_hours": 80, "longest_run": "r²SCAN+rVV10 finite-difference Γ-point phonons with their ground state (36 atoms, 32 k-points, spin-polarised): 91 min on 16 vCPUs (AMD EPYC)", "time_is_shared_with": ["HSE06"]}, {"method": "r²SCAN, with HSE06's ε∞", "program": "dft", "structure_from": "r²SCAN", "calculation": "the dielectric response", "magnetic_order_of_its_ground_state": "antiferromagnetic", "caution": "Some of these results are doubtful; see the notes after them.", "values": {"static permittivity": 29.5}, "details": {"static permittivity": "a mean over directions, with 27.2 along a and 34.1 along c of the calculated P4_2/mnm cell"}, "vCPU_hours": 66, "longest_run": "r²SCAN finite-difference Γ-point phonons with their ground state (36 atoms, 32 k-points, spin-polarised): 38 min on 16 vCPUs (AMD EPYC)", "time_is_shared_with": ["HSE06"]}], "functionals with a Hubbard U": [{"method": "PBE+U", "program": "dft", "structure_from": "PBE+U", "calculation": "the dielectric response", "magnetic_order_of_its_ground_state": "antiferromagnetic", "qualified_as": {"refractive index": "of the electrons alone, at long wavelengths", "birefringence": "of the electrons alone, at long wavelengths; in size"}, "values": {"static permittivity": 33.8, "electronic permittivity": 5.53, "refractive index": 2.35, "birefringence": 0.111}, "details": {"static permittivity": "a mean over directions, with 31.5 along a and 38.3 along c of the calculated P4_2/mnm cell", "electronic permittivity": "a mean over directions, with 5.35 along a and 5.88 along c of the calculated P4_2/mnm cell", "refractive index": "a mean over directions, with 2.31 along a and 2.43 along c of the calculated P4_2/mnm cell"}, "vCPU_hours": 35, "longest_run": "PBE+U DFPT Γ-point phonons, permittivity and Born charges with their ground state (36 atoms, 32 k-points, 32-point k-mesh for the field's response in a reduced basis, spin-polarised): 2.2 h on 16 vCPUs (Intel Xeon)"}, {"method": "PBEsol+U", "program": "dft", "relaxed_again_from": "r²SCAN+U", "calculation": "the dielectric response", "magnetic_order_of_its_ground_state": "antiferromagnetic", "qualified_as": {"static permittivity": "on the crystal relaxed again in that, with a U of 6.2 eV on Ni", "electronic permittivity": "on the crystal relaxed again in that, with a U of 6.2 eV on Ni", "refractive index": "of the electrons alone, at long wavelengths, on the crystal relaxed again in that, with a U of 6.2 eV on Ni", "birefringence": "of the electrons alone, at long wavelengths, on the crystal relaxed again in that, with a U of 6.2 eV on Ni; in size"}, "values": {"static permittivity": 30.6, "electronic permittivity": 5.66, "refractive index": 2.38, "birefringence": 0.113}, "details": {"static permittivity": "a mean over directions, with 28.4 along a and 35.2 along c of the calculated P4_2/mnm cell", "electronic permittivity": "a mean over directions, with 5.48 along a and 6.02 along c of the calculated P4_2/mnm cell", "refractive index": "a mean over directions, with 2.34 along a and 2.45 along c of the calculated P4_2/mnm cell"}, "vCPU_hours": 13, "longest_run": "PBEsol+U DFPT Γ-point phonons, permittivity and Born charges with their ground state (36 atoms, 24 k-points, 96-point k-mesh for the field's response in a reduced basis, spin-polarised): 44 min on 16 vCPUs (AMD EPYC)"}, {"method": "r²SCAN+U, with HSE06's ε∞", "program": "dft", "structure_from": "r²SCAN+U", "calculation": "the dielectric response", "magnetic_order_of_its_ground_state": "antiferromagnetic", "caution": "Some of these results are doubtful; see the notes after them.", "values": {"static permittivity": 29.6}, "details": {"static permittivity": "a mean over directions, with 27.6 along a and 33.6 along c of the calculated P4_2/mnm cell"}, "vCPU_hours": 58, "longest_run": "r²SCAN+U finite-difference Γ-point phonons with their ground state (36 atoms, 24 k-points, spin-polarised): 50 min on 16 vCPUs (Intel Xeon)", "time_is_shared_with": ["HSE06"]}], "hybrid functionals": [{"method": "HSE06", "program": "dft", "structure_from": "r²SCAN+U", "calculation": "the dielectric response", "magnetic_order_of_its_ground_state": "antiferromagnetic", "qualified_as": {"electronic permittivity": "on the structure from r²SCAN+U", "refractive index": "on the structure from r²SCAN+U, of the electrons alone, at long wavelengths", "birefringence": "on the structure from r²SCAN+U, of the electrons alone, at long wavelengths; in size"}, "values": {"electronic permittivity": 4.81, "refractive index": 2.19, "birefringence": 0.1}, "details": {"electronic permittivity": "a mean over directions, with 4.66 along a and 5.11 along c of the calculated P4_2/mnm cell", "refractive index": "a mean over directions, with 2.16 along a and 2.26 along c of the calculated P4_2/mnm cell"}, "vCPU_hours": 18, "longest_run": "HSE06 DFPT permittivity and Born charges with their ground state (36 atoms, 12 k-points, spin-polarised): 31 min on 32 vCPUs (AMD EPYC)", "time_is_shared_with": ["r²SCAN+U, with HSE06's ε∞"]}, {"method": "HSE06", "program": "dft", "structure_from": "r²SCAN", "calculation": "the dielectric response", "magnetic_order_of_its_ground_state": "antiferromagnetic", "qualified_as": {"electronic permittivity": "on the structure from r²SCAN", "refractive index": "on the structure from r²SCAN, of the electrons alone, at long wavelengths", "birefringence": "on the structure from r²SCAN, of the electrons alone, at long wavelengths; in size"}, "values": {"electronic permittivity": 4.83, "refractive index": 2.2, "birefringence": 0.101}, "details": {"electronic permittivity": "a mean over directions, with 4.68 along a and 5.12 along c of the calculated P4_2/mnm cell", "refractive index": "a mean over directions, with 2.16 along a and 2.26 along c of the calculated P4_2/mnm cell"}, "vCPU_hours": 20, "longest_run": "HSE06 DFPT permittivity and Born charges with their ground state (36 atoms, 12 k-points, spin-polarised): 35 min on 32 vCPUs (AMD EPYC)", "time_is_shared_with": ["r²SCAN, with HSE06's ε∞"]}, {"method": "HSE06", "program": "dft", "structure_from": "r²SCAN+rVV10", "calculation": "the dielectric response", "magnetic_order_of_its_ground_state": "antiferromagnetic", "qualified_as": {"electronic permittivity": "on the structure from r²SCAN+rVV10", "refractive index": "on the structure from r²SCAN+rVV10, of the electrons alone, at long wavelengths", "birefringence": "on the structure from r²SCAN+rVV10, of the electrons alone, at long wavelengths; in size"}, "values": {"electronic permittivity": 4.8, "refractive index": 2.19, "birefringence": 0.103}, "details": {"electronic permittivity": "a mean over directions, with 4.65 along a and 5.11 along c of the calculated P4_2/mnm cell", "refractive index": "a mean over directions, with 2.16 along a and 2.26 along c of the calculated P4_2/mnm cell"}, "vCPU_hours": 18, "longest_run": "HSE06 DFPT permittivity and Born charges with their ground state (36 atoms, 12 k-points, spin-polarised): 30 min on 32 vCPUs (Intel Xeon)", "time_is_shared_with": ["r²SCAN+rVV10, with HSE06's ε∞"]}, {"method": "HSE06", "program": "dft", "structure_from": "r²SCAN+D3", "calculation": "the dielectric response", "magnetic_order_of_its_ground_state": "antiferromagnetic", "qualified_as": {"electronic permittivity": "on the structure from r²SCAN+D3", "refractive index": "on the structure from r²SCAN+D3, of the electrons alone, at long wavelengths", "birefringence": "on the structure from r²SCAN+D3, of the electrons alone, at long wavelengths; in size"}, "values": {"electronic permittivity": 4.83, "refractive index": 2.2, "birefringence": 0.1}, "details": {"electronic permittivity": "a mean over directions, with 4.68 along a and 5.13 along c of the calculated P4_2/mnm cell", "refractive index": "a mean over directions, with 2.16 along a and 2.26 along c of the calculated P4_2/mnm cell"}, "vCPU_hours": 20, "longest_run": "HSE06 DFPT permittivity and Born charges with their ground state (36 atoms, 12 k-points, spin-polarised): 35 min on 32 vCPUs (AMD EPYC)", "time_is_shared_with": ["r²SCAN+D3, with HSE06's ε∞"]}, {"method": "HSE06", "program": "dft", "structure_from": "r²SCAN+D4", "calculation": "the dielectric response", "magnetic_order_of_its_ground_state": "antiferromagnetic", "qualified_as": {"electronic permittivity": "on the structure from r²SCAN+D4", "refractive index": "on the structure from r²SCAN+D4, of the electrons alone, at long wavelengths", "birefringence": "on the structure from r²SCAN+D4, of the electrons alone, at long wavelengths; in size"}, "values": {"electronic permittivity": 4.83, "refractive index": 2.2, "birefringence": 0.1}, "details": {"electronic permittivity": "a mean over directions, with 4.68 along a and 5.12 along c of the calculated P4_2/mnm cell", "refractive index": "a mean over directions, with 2.16 along a and 2.26 along c of the calculated P4_2/mnm cell"}, "vCPU_hours": 15, "longest_run": "HSE06 DFPT permittivity and Born charges with their ground state (36 atoms, 12 k-points, spin-polarised): 26 min on 32 vCPUs (AMD EPYC)", "time_is_shared_with": ["r²SCAN+D4, with HSE06's ε∞"]}, {"method": "HSE06+D3", "program": "dft", "structure_from": "HSE06+D3", "calculation": "the dielectric response", "magnetic_order_of_its_ground_state": "antiferromagnetic", "qualified_as": {"refractive index": "of the electrons alone, at long wavelengths", "birefringence": "of the electrons alone, at long wavelengths; in size"}, "caution": "Some of these results are doubtful; see the notes after them.", "values": {"static permittivity": 27.2, "electronic permittivity": 4.78, "refractive index": 2.19, "birefringence": 0.103}, "details": {"static permittivity": "a mean over directions, with 25.7 along a and 30.2 along c of the calculated P4_2/mnm cell", "electronic permittivity": "a mean over directions, with 4.62 along a and 5.08 along c of the calculated P4_2/mnm cell", "refractive index": "a mean over directions, with 2.15 along a and 2.25 along c of the calculated P4_2/mnm cell"}, "vCPU_hours": 61, "longest_run": "HSE06+D3 DFPT Γ-point phonons with their ground state (36 atoms, 8 k-points, spin-polarised): 85 min on 32 vCPUs (AMD EPYC)", "notes_on_the_results": {"notes": ["D3's coefficients change steeply with this crystal's size, which may have given it a false cell, energy, modulus or magnetic order."]}}, {"method": "HSEsol", "program": "dft", "structure_from": "HSEsol", "calculation": "the dielectric response", "magnetic_order_of_its_ground_state": "antiferromagnetic", "qualified_as": {"refractive index": "of the electrons alone, at long wavelengths", "birefringence": "of the electrons alone, at long wavelengths; in size"}, "values": {"static permittivity": 27.2, "electronic permittivity": 4.85, "refractive index": 2.2, "birefringence": 0.105}, "details": {"static permittivity": "a mean over directions, with 25.5 along a and 30.5 along c of the calculated P4_2/mnm cell", "electronic permittivity": "a mean over directions, with 4.7 along a and 5.17 along c of the calculated P4_2/mnm cell", "refractive index": "a mean over directions, with 2.17 along a and 2.27 along c of the calculated P4_2/mnm cell"}, "vCPU_hours": 70, "longest_run": "HSEsol DFPT Γ-point phonons with their ground state (36 atoms, 8 k-points, spin-polarised): 87 min on 32 vCPUs (AMD EPYC)"}, {"method": "r²SCAN+U with independent particles and HSE06's gap", "program": "dft", "structure_from": "r²SCAN+U", "calculation": "an absorption spectrum", "magnetic_order_of_its_ground_state": "antiferromagnetic", "qualified_as": {"electronic permittivity": "a mean over directions"}, "values": {"electronic permittivity": 4.78}, "vCPU_hours": 19, "longest_run": "r²SCAN+U single point with independent-particle optics (36 atoms, 96 k-points, 154 empty bands, spin-polarised): 62 min on 16 vCPUs (Intel Xeon)", "time_is_shared_with": ["r²SCAN+U with independent particles and HSE06's gap, at 589 nm", "r²SCAN+U with independent particles and HSE06's gap, at long wavelengths"]}, {"method": "r²SCAN+U with independent particles and HSE06's gap, at 589 nm", "program": "dft", "structure_from": "r²SCAN+U", "calculation": "an absorption spectrum", "magnetic_order_of_its_ground_state": "antiferromagnetic", "qualified_as": {"refractive index": "a mean over directions", "birefringence": "in size"}, "values": {"refractive index": 2.25, "birefringence": 0.0876}, "vCPU_hours": 19, "longest_run": "r²SCAN+U single point with independent-particle optics (36 atoms, 96 k-points, 154 empty bands, spin-polarised): 62 min on 16 vCPUs (Intel Xeon)", "time_is_shared_with": ["r²SCAN+U with independent particles and HSE06's gap", "r²SCAN+U with independent particles and HSE06's gap, at long wavelengths"]}, {"method": "r²SCAN+U with independent particles and HSE06's gap, at long wavelengths", "program": "dft", "structure_from": "r²SCAN+U", "calculation": "an absorption spectrum", "magnetic_order_of_its_ground_state": "antiferromagnetic", "qualified_as": {"refractive index": "a mean over directions", "birefringence": "in size"}, "values": {"refractive index": 2.19, "birefringence": 0.0856}, "vCPU_hours": 19, "longest_run": "r²SCAN+U single point with independent-particle optics (36 atoms, 96 k-points, 154 empty bands, spin-polarised): 62 min on 16 vCPUs (Intel Xeon)", "time_is_shared_with": ["r²SCAN+U with independent particles and HSE06's gap", "r²SCAN+U with independent particles and HSE06's gap, at 589 nm"]}]}, "without_a_value": [{"methods": ["the dielectric response, on HSE06"], "why": "It ran, and gave no value of this that we count. Its report says: This tool's values are printed only as calculated, and are too unsure to count as results. The response to a field didn't converge with the k-points of our usual mesh, and a run on a finer one gave no result. "}, {"methods": ["the dielectric response, on PBE0"], "why": "It ran, and gave no value of this that we count. Its report says: This tool's values are printed only as calculated, and are too unsure to count as results. The response to a field didn't converge with the k-points of our usual mesh, and a run on a finer one gave no result. "}, {"methods": ["the dielectric response, on B3LYP"], "why": "It ran, and gave no value of this that we count. Its report says: This tool's values are printed only as calculated, and are too unsure to count as results. The response to a field didn't converge with the k-points of our usual mesh, and a run on a finer one gave no result. "}, {"methods": ["the dielectric response, on r²SCANh"], "why": "It ran, and gave no value of this that we count. Its report says: A magnet's response isn't set up here in r²SCANh."}, {"methods": ["the dielectric response, on r²SCAN0"], "why": "It ran, and gave no value of this that we count. Its report says: A magnet's response isn't set up here in r²SCAN0."}], "notes_on_the_results": {"notes_on_several_methods": [{"methods": ["r²SCAN+D3, with HSE06's ε∞", "r²SCAN+D4, with HSE06's ε∞", "r²SCAN, with HSE06's ε∞", "r²SCAN+U, with HSE06's ε∞", "HSE06, on the structure from r²SCAN+U", "HSE06, on the structure from r²SCAN", "HSE06, on the structure from r²SCAN+D3", "HSE06, on the structure from r²SCAN+D4"], "note": "The field's k-mesh was a little too coarse. So the response is corrected by half of the change that PBEsol+U shows from that mesh to a converged one, since HSE06's electronic permittivity changed by about that share in our tests."}]}}